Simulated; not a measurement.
{"formula": "HfTaRu2", "space_group": "Fm-3m", "property": "magnetic ground state among collinear orders", "method": {"name": "r²SCAN", "program": "dft", "known_error": "On metals with no moment on V to Ni or in an f shell in our tests, it told rightly whether a magnet has a net moment or is an antiferromagnet in 4 of 7, gave moments to 7 of 18 that have no magnetic order, and made weak magnets' moments several times too large. Its competing phases and elements may have used any of our builds. Put on one zero, their energies agreed within 0.13 meV per atom in nine of ten, but about one magnetic run in fifty ended in another state."}, "notes": ["The moments are spins alone, and a site's is that within a sphere whose radius is about 0.4 of its atom's shortest bond.", "The values with spin–orbit coupling rest on a further run, with no atom moved and the spins started along c. All the others leave it out.", "The polarisation is averaged over about 0.1 eV."], "caution": "Some of these results are doubtful; see the notes after them.", "structure": {"cell": {"a": 6.38}, "sites": [["Hf", "4a", 0, 0, 0], ["Ta", "4b", 0.5, 0.5, 0.5], ["Ru", "8c", 0.25, 0.25, 0.25]], "relaxed_in": "r²SCAN", "starting_structure": "a calculated one from the Alexandria database"}, "values": {"magnetic_order": "ferromagnetic", "kind_of_order_is_decided_in_this_method": false, "net_moment_μB_per_formula_unit": 0.31, "magnetisation_T": 0.056, "site_moments_μB": {"Ru": 0.2}, "spin_polarisation_at_fermi_level_percent": 41, "with_spin_orbit": {"sizes_of_spin_moments_μB": {"Ru": 0.17}, "net_spin_moment_μB_per_formula_unit": 0.27}, "without_it_on_the_same_k_points": {"sizes_of_spin_moments_μB": {"Ru": 0.21}, "net_spin_moment_μB_per_formula_unit": 0.33}, "list_of_orders": [{"order": "parallel spins", "energy_meV_per_magnetic_atom": 0}, {"order": "no moments", "energy_meV_per_magnetic_atom": 1.0}]}, "ground_state": {"method": "r²SCAN", "program": "dft", "energy_above_hull_meV_per_atom": 56}, "notes_on_the_results": {"notes": ["By their coarse meshes of k-points, the list's energies can be several meV off.", "The magnetic order is undecided, since the lowest states are too close to rank with confidence. One of them has no moments, and the values are for another. DFT often gives a metal weak moments that the real one lacks, so this one's may not be real.", "This is the lowest state found from seven collinear starts. The list's distances and energies, per Ru, are from rougher runs with fewer k-points, on the structure relaxed from parallel spins. With the two compared states relaxed and with the full k-points, the best other state lies 0.3 meV per Ru higher."]}}